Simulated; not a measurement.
{"series": "Core levels of the products of the adsorption of the compounds MF3 on Ir(111), with a quarter layer of O in fcc hollows (2×2)", "what_changes": "the central atom M", "about": "These values are gathered from the members' own records, and the series may have further members that aren't given here. A pair of members is compared in the methods that have both. The methods disagree on it if two put it in opposite orders, each by more than any stated margin, and it's otherwise too close to tell if one is within that margin. Signs are counted likewise. A percentage is null where the mean size is within the margin. Agreement between methods doesn't show that they're right.", "quantities": [{"quantity": "F 1s binding energy from the Fermi level, in eV", "methods_and_checks": ["Plane-wave PAW DFT in VASP 6.6.1, as the difference of total energies with and without a core hole, corrected on a surface for the hole's periodic images. Each functional takes the same structure, which r²SCAN+rVV10 in our DFT code relaxed, mostly from a learned potential's proposal. Each element's binding energies are tied to one measured line, so the functionals' agreement on their size shows little, and it's their changes between members that test them. The runs have a frozen core, and on our test molecules r²SCAN's 2p shifts of Al, Si, P and S were on average 6 to 7% larger than all-electron PySCF's, by up to 0.6 eV, and some metals' were off by as large a share or more. A small shift whose initial- and final-state parts nearly cancel can be off by a larger one. A member with unlike atoms of an element gives the sort that its note names. Unless the quantity names an element, that atom can be of another element from one member to the next, as the one that binds comes first. Outside metals each face has its own zero, its vacuum level, so a change of binding energy between faces includes that of their potentials, and spectra wouldn't show it as it stands. Members can differ in their site and coverage, and their own records have the known errors."], "members": [{"member": "NF3", "note": "1s of F, bonded to Ir of the surface; the mean of 1 at 681.80 and 2 at 682.32 in r²SCAN; its sort is unchecked against measurements", "r²SCAN": 682.15, "RPBE": 682.24, "PBEsol": 682.35}, {"member": "ClF3", "note": "1s of F, bonded to Ir of the surface; its sort is unchecked against measurements", "r²SCAN": 681.82, "RPBE": 681.97, "PBEsol": 682.07}], "agreement": {"margin": 0.1, "all methods": {"on_each_member's_sign": {"agree": 2, "disagree": 0}, "on_each_pair's_order": {"agree": 1, "disagree": 0}}, "RPBE against r²SCAN": {"on_each_member's_sign": {"agree": 2, "disagree": 0}, "on_each_pair's_order": {"agree": 1, "disagree": 0}, "mean_difference": 0.12, "mean_absolute_difference_as_percent_of_the_mean_size": 0.0, "mean_absolute_difference_in_changes_between_members_as_percent_of_their_mean_size": 18.2}, "PBEsol against r²SCAN": {"on_each_member's_sign": {"agree": 2, "disagree": 0}, "on_each_pair's_order": {"agree": 1, "disagree": 0}, "mean_difference": 0.225, "mean_absolute_difference_as_percent_of_the_mean_size": 0.0, "mean_absolute_difference_in_changes_between_members_as_percent_of_their_mean_size": 15.2}}}, {"quantity": "shift of the named atom's line from the free molecule's, in eV", "methods_and_checks": ["Plane-wave PAW DFT in VASP 6.6.1, as the difference of total energies with and without a core hole, corrected on a surface for the hole's periodic images. Each functional takes the same structure, which r²SCAN+rVV10 in our DFT code relaxed, mostly from a learned potential's proposal. Each element's binding energies are tied to one measured line, so the functionals' agreement on their size shows little, and it's their changes between members that test them. The runs have a frozen core, and on our test molecules r²SCAN's 2p shifts of Al, Si, P and S were on average 6 to 7% larger than all-electron PySCF's, by up to 0.6 eV, and some metals' were off by as large a share or more. A small shift whose initial- and final-state parts nearly cancel can be off by a larger one. A member with unlike atoms of an element gives the sort that its note names. Unless the quantity names an element, that atom can be of another element from one member to the next, as the one that binds comes first. Outside metals each face has its own zero, its vacuum level, so a change of binding energy between faces includes that of their potentials, and spectra wouldn't show it as it stands. Members can differ in their site and coverage, and their own records have the known errors."], "members": [{"member": "NF3", "note": "1s of F, bonded to Ir of the surface; the mean of 1 at -7.28 and 2 at -6.76 in r²SCAN; counted from free NF3's F bonded to N; its sort is unchecked against measurements", "r²SCAN": -6.94, "RPBE": -6.89, "PBEsol": -6.68}, {"member": "ClF3", "note": "2p3/2 of Cl, bonded to 3 Ir of the surface; counted from free ClF3's Cl bonded to 3 F; its sort is unchecked against measurements", "r²SCAN": -9.07, "RPBE": -8.89, "PBEsol": -8.63}], "agreement": {"margin": 0.1, "all methods": {"on_each_member's_sign": {"agree": 2, "disagree": 0}, "on_each_pair's_order": {"agree": 1, "disagree": 0}}, "RPBE against r²SCAN": {"on_each_member's_sign": {"agree": 2, "disagree": 0}, "on_each_pair's_order": {"agree": 1, "disagree": 0}, "mean_difference": 0.115, "mean_absolute_difference_as_percent_of_the_mean_size": 1.4, "mean_absolute_difference_in_changes_between_members_as_percent_of_their_mean_size": 6.1}, "PBEsol against r²SCAN": {"on_each_member's_sign": {"agree": 2, "disagree": 0}, "on_each_pair's_order": {"agree": 1, "disagree": 0}, "mean_difference": 0.35, "mean_absolute_difference_as_percent_of_the_mean_size": 4.4, "mean_absolute_difference_in_changes_between_members_as_percent_of_their_mean_size": 8.5}}}, {"quantity": "shift from the substrate's own line, of a surface atom that the species has changed, in eV", "methods_and_checks": ["Plane-wave PAW DFT in VASP 6.6.1, as the difference of total energies with and without a core hole, corrected on a surface for the hole's periodic images. Each functional takes the same structure, which r²SCAN+rVV10 in our DFT code relaxed, mostly from a learned potential's proposal. Each element's binding energies are tied to one measured line, so the functionals' agreement on their size shows little, and it's their changes between members that test them. The runs have a frozen core, and on our test molecules r²SCAN's 2p shifts of Al, Si, P and S were on average 6 to 7% larger than all-electron PySCF's, by up to 0.6 eV, and some metals' were off by as large a share or more. A small shift whose initial- and final-state parts nearly cancel can be off by a larger one. A member with unlike atoms of an element gives the sort that its note names. Unless the quantity names an element, that atom can be of another element from one member to the next, as the one that binds comes first. Outside metals each face has its own zero, its vacuum level, so a change of binding energy between faces includes that of their potentials, and spectra wouldn't show it as it stands. Members can differ in their site and coverage, and their own records have the known errors."], "members": [{"member": "NF3", "note": "4f7/2 of surface Ir bonded to 9 Ir, and to F of the species; its sort is unchecked against measurements", "r²SCAN": 0.02, "RPBE": 0.03, "PBEsol": 0.05}, {"member": "ClF3", "note": "4f7/2 of surface Ir bonded to 9 Ir, and to F of the species; its sort is unchecked against measurements", "r²SCAN": -0.01, "RPBE": 0.01, "PBEsol": 0.02}], "agreement": {"margin": 0.1, "all methods": {"on_each_member's_sign": {"agree": 0, "disagree": 0, "too_close_to_tell": 2}, "on_each_pair's_order": {"agree": 0, "disagree": 0, "too_close_to_tell": 1}}, "RPBE against r²SCAN": {"on_each_member's_sign": {"agree": 0, "disagree": 0, "too_close_to_tell": 2}, "on_each_pair's_order": {"agree": 0, "disagree": 0, "too_close_to_tell": 1}, "mean_difference": 0.015, "mean_absolute_difference_as_percent_of_the_mean_size": null, "mean_absolute_difference_in_changes_between_members_as_percent_of_their_mean_size": null}, "PBEsol against r²SCAN": {"on_each_member's_sign": {"agree": 0, "disagree": 0, "too_close_to_tell": 2}, "on_each_pair's_order": {"agree": 0, "disagree": 0, "too_close_to_tell": 1}, "mean_difference": 0.03, "mean_absolute_difference_as_percent_of_the_mean_size": null, "mean_absolute_difference_in_changes_between_members_as_percent_of_their_mean_size": null}}}]}